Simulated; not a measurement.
{"formula": "MnZn15", "space_group": "P-6m2", "property": "relaxed structure and formation energy", "method": {"name": "r²SCAN", "program": "dft", "known_error": "On magnetic metals in our tests, it missed measured formation enthalpies by 0.08 eV per atom and volumes by 2% on average. Its competing phases and elements may have used any of our builds. Put on one zero, their energies agreed within 0.13 meV per atom in nine of ten, but about one magnetic run in fifty ended in another state."}, "notes": ["A learned potential took the relaxation's first steps, and DFT finished it. No distortion of lower symmetry was looked for, except any that an order of spins or orbitals brings, so the crystal may be unstable against one.", "The hull is built from a list of measured and predicted phases of these elements, in the same method. Most of those were relaxed by a learned potential and then loosely by DFT, which in a few left the potential's cell as it was.", "In our tests the cohesive energies of 22 transition metals missed by 0.4 eV per atom on average, and a compound carries its elements' errors in proportion.", "The states at the Fermi level are averaged over about 0.1 eV.", "A label such as Zn1 counts that element's sites, in the structure's order.", "The formation energy is relative to antiferromagnetic δ-Mn (lower in r²SCAN than its usual form) and hcp Zn.", "Our list of phases has no other structure of this formula, so none was compared.", "r²SCAN can give a metal moments that are too large, or that the real one lacks, and can choose the wrong order."], "structure": {"cell": {"a": 5.502, "c": 8.575}, "sites": [["Mn", "1a", 0, 0, 0], ["Zn", "1b", 0, 0, 0.5], ["Zn", "2h", "1/3", "2/3", 0.2492], ["Zn", "3j", 0.5015, 0.4985, 0], ["Zn", "3k", 0.5, 0.5, 0.5], ["Zn", "6n", 0.8347, 0.1653, 0.2497]], "relaxed_in": "r²SCAN", "before_relaxation": {"source": "a calculated one from the Alexandria database", "space_group": "P-6m2", "cell": {"a": 5.462, "c": 9.121}, "sites": [["Mn", "1a", 0, 0, 0], ["Zn", "1b", 0, 0, 0.5], ["Zn", "2h", "1/3", "2/3", 0.2502], ["Zn", "3j", 0.5002, 0.4998, 0], ["Zn", "3k", 0.5007, 0.4993, 0.5], ["Zn", "6n", 0.8348, 0.1652, 0.2438]]}}, "values": {"formation_energy_eV_per_atom": -0.018, "energy_above_hull_meV_per_atom": 7, "cohesive_energy_eV_per_atom": 1.6, "band_gap_eV": 0.0, "states_at_fermi_level_per_eV_per_atom": 0.21, "unenhanced_sommerfeld_coefficient_mJ_per_K2_per_mol_of_atoms": 0.51, "density_g_per_cm3": 7.65, "volume_Å3_per_atom": 14.05, "magnetic_order": "ferromagnetic", "kind_of_order_is_decided_in_this_method": true, "net_moment_μB_per_formula_unit": 3.42, "dimensions_of_bonding": 3, "is_polar": false, "nearest_neighbours_Å": {"Mn–Zn": 2.66, "Zn–Zn": 2.66}, "neighbours": {"Mn": "12 Zn (6 at 2.66 and 6 at 2.75 Å) [anticuboctahedron]", "Zn1": "12 Zn (6 at 2.66 and 6 at 2.75 Å) [anticuboctahedron]", "Zn2": "12 Zn (6 at 2.67 and 6 at 2.75 Å) [anticuboctahedron]", "Zn3": "10 Zn (6 at 2.67, 2 at 2.73 and 2 at 2.78 Å) and 2 Mn at 2.75 Å [anticuboctahedron]", "Zn4": "12 Zn (6 at 2.67 and 6 at 2.75 Å) [anticuboctahedron]", "Zn5": "1 Mn at 2.66 Å and 11 Zn at 2.66 to 2.77 Å [anticuboctahedron]"}, "lowest_mixture_of_other_formulas": [{"formula": "Zn", "share_of_atoms": 0.75}, {"formula": "MnZn3", "space_group": "Pm-3m", "share_of_atoms": 0.25, "formation_energy_eV_per_atom": -0.101, "structure_is_from": "the Materials Project"}], "energy_above_that_mixture_meV_per_atom": 7}, "notes_on_the_results": {"notes": ["The relaxed crystal is itself among the listed phases, one from Alexandria."]}, "run_times": {"relaxation_and_ground_state": ["The learned potential PET-OMat, first guess at the structure, which DFT may not use (16 atoms): 10 s on 4 vCPUs (AMD EPYC).", "r²SCAN single point, 8 runs (spin-polarised): from 19 s (16 atoms, 48 k-points) to 1.9 min (16 atoms, 1,152 k-points) on 4 vCPUs, summing to 7.4 min.", "r²SCAN single point, 4 runs (spin-polarised): from 28 s (32 atoms, 120 k-points, light settings) to 3.4 min (64 atoms, 200 k-points) on 16 vCPUs, summing to 5.8 min.", "r²SCAN single point (32 atoms, 144 k-points, spin-polarised, light settings): 4 s on one H100 GPU.", "r²SCAN relaxation (16 atoms, 245 k-points, spin-polarised, 5 steps): 4 s on one H100 GPU.", "r²SCAN relaxation, 3 runs (spin-polarised): from 33 s (32 atoms, 147 k-points, 5 steps) to 99 s (64 atoms, 98 k-points, 4 steps) on 16 vCPUs (AMD EPYC), summing to 3.2 min.", "r²SCAN single point with band energies (16 atoms, 1,152 k-points, bands at 95 k-points, spin-polarised): 54 s on 16 vCPUs (AMD EPYC).", "Together these used 3.2 vCPU-hours and 8 s of an H100."]}}